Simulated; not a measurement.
{"formula": "Ba3Pd4Sn4", "space_group": "Immm", "property": "optical response and colour of a metal", "method": {"name": "r²SCAN", "program": "dft", "known_error": "In our tests on 21 metals, its reflectance near 633 nm missed the measured one by 4 percentage points in the median, but by 19 to 28 in copper, TiN and AuAl₂, and in an earlier test by 38 in VN."}, "notes": ["The spectrum is that of independent particles, without local fields or spin–orbit coupling. The free electrons' damping isn't calculated, but taken as 0.1 eV. The transitions between bands are smeared by 0.1 eV, and their lifetimes, which would smooth peaks and dips, are left out.", "A reflectance is a flat surface's at normal incidence, and the colour is that of its mirror reflection in daylight. They and ε are means over polarisations. The film is free-standing and has that mean ε, and the sunlight is AM1.5G. The sphere is far smaller than the wavelength, and a value for a range is a mean over photon energy.", "The lowest plasmon is taken as the first energy at which ε₁ rises through zero with an ε₂ under 2, or under 5 if that zero is sharp. The strongest peak of energy loss can lie far higher. Over 8 eV ε₁ often grazes zero, so the plasmon can be many eV wide, and another zero could have counted. Its energy hasn't been tested against measurement."], "structure": {"cell": {"a": 4.694, "b": 4.78, "c": 27.048}, "sites": [["Ba", "2a", 0, 0, 0], ["Ba", "4j", 0.5, 0, 0.1457], ["Pd", "4i", 0, 0, 0.4494], ["Pd", "4j", 0.5, 0, 0.3012], ["Sn", "4i", 0, 0, 0.2496], ["Sn", "4j", 0.5, 0, 0.4009]], "relaxed_in": "r²SCAN", "starting_structure": "a calculated one from the Alexandria database"}, "values": {"unscreened_plasma_energy_of_free_electrons_eV": 3.52, "least_unscreened_plasma_energy_over_polarisations_eV": 2.53, "polarisation_of_plasmon_and_onset": "along a", "lowest_plasmon_eV": 10.7, "interband_onset_eV": null, "reflectance_percent": {"450 nm": 41, "550 nm": 59, "633 nm": 61, "650 nm": 61}, "permittivity_at_633_nm": {"ε1": -8.0, "ε2": 11}, "interband_ε2": {"0.5 eV": 74, "0.75 eV": 39, "1 eV": 33, "1.25 eV": 28, "1.5 eV": 16, "2 eV": 10, "3 eV": 5.1, "5 eV": 5.1}, "plasmonic_quality_−ε1/ε2_at_633_nm": 0.72, "colour_CIELAB": {"L*": 81, "a*": -3, "b*": 16, "C*": 16}, "sunlight_absorbed_by_an_opaque_piece_percent": 38, "daylight_through_a_10_nm_film_percent": 44, "width_of_hyperbolic_range_eV": 0.0, "absorption_of_a_small_sphere_in_water_um2_per_um3": {"400 to 700 nm": 35, "700 to 1350 nm": 6.1}, "mean_interband_ε2_from_800_to_2500_nm": 35}, "ground_state": {"method": "r²SCAN", "program": "dft", "energy_above_hull_meV_per_atom": 92, "magnetic_order": "none"}, "notes_on_the_results": {"notes": ["The free electrons' plasma energy is 3.52 eV (4.2 along a, 3.7 along b and 2.5 along c). The plasmon is given for light polarised along a, where the crystal conducts best. That polarisation's ε₁ first rises through zero at 3.50 eV, but with an ε₂ of 4.8 that is too damped to count as a plasmon. With such a loss a zero counts only if its width is under a fifth of its energy, and this one's width is 2.91 eV. The lowest zero that is sharp, or has little loss, is the plasmon at 10.70 eV.", "Up to 8 eV, the mean ε₂ of the transitions between bands has a local peak of 6.3 at 3.7 eV. For light polarised along a, the ε₂ of the transitions between bands is already over 1 at 0.3 eV, the lowest energy that is looked at, so no onset is given. A clear window, in which it stays under 1 just above the plasmon, is looked for only where the plasmon lies under 5 eV.", "At 633 nm, by axis, ε is −13 + 14i along a, −4.3 + 7.9i along b and −6.5 + 11i along c. Depending on the polarisation, it reflects 71% along a, 53% along b and 59% along c, a contrast of 18 points.", "Between 0.5 and 5 eV, a small sphere of it in water absorbs with its most prominent peak at 2.69 eV, where its cross-section for each volume is 52 μm² per μm³ and ε is −3.5 + 4.5i for the polarisation that absorbs most. By 5 eV that cross-section has risen further, to 74. The sphere's plasmon needs ε₁ near −3.5 and a small ε₂.", "From 5.62 eV to 7.42 eV, ε₁ is negative for one polarisation and positive for another, and that is the widest of several such stretches. But to count as hyperbolic it has to be larger in size than ε₂ in both, and no such range is 0.05 eV wide. Within that stretch it comes nearest at 5.92 eV, where ε is 0.06 + 3.9i along a, 0.60 + 4.0i along b and −1.1 + 4.4i along c."]}, "run_times": {"this_property": ["r²SCAN single point with independent-particle optics (11 atoms, 200 k-points, 200 bands, k·p interpolation between the k-points): 8.0 min on 4 vCPUs (Intel Xeon)."]}}